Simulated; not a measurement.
{"formula": "C8H10N2", "space_group": "P2_1/c", "property": "spin–orbit splittings at the band edges", "method": {"name": "r²SCAN with spin–orbit coupling", "program": "dft", "known_error": "In our tests on 11 semiconductors with no atom heavier than tellurium, r²SCAN's split-off energies were typically 5% under the measured ones (in Carrier and Wei, arXiv:cond-mat/0403409), while its gaps are usually too narrow, and its spin splittings have had only one test against measurement (Sakano et al., arXiv:1205.3005)."}, "notes": ["The bands, and so the gap, were made self-consistent with spin–orbit coupling, with no atom moved.", "The crystal has an inversion, which with time reversal keeps every level twofold, so no band's spins are split.", "Coordinates of k are in the reciprocal axes of the conventional cell.", "The remaining notes are on the crystal's structure and ground state.", "In a crystal of molecules, the gap in r²SCAN+rVV10 was typically 35 to 45% narrower than by G₀W₀ in our tests."], "structure": {"cell": {"a": 6.477, "b": 6.722, "c": 8.714, "beta": 116.28}, "sites": [["C", "4e", 0.0514, 0.0495, 0.2292], ["C", "4e", 0.2876, 0.0722, 0.359], ["C", "4e", 0.3021, 0.0374, 0.5381], ["C", "4e", 0.4518, 0.5664, 0.8251], ["H", "4e", 0.1871, 0.1412, 0.5589], ["H", "4e", 0.243, 0.6136, 0.0442], ["H", "4e", 0.3351, 0.2275, 0.3524], ["H", "4e", 0.3979, 0.7203, 0.8267], ["H", "4e", 0.4399, 0.5364, 0.6982], ["N", "4e", 0.1379, 0.5314, 0.3717]], "relaxed_in": "r²SCAN+rVV10", "starting_structure": "a measured one from the Crystallography Open Database"}, "values": {"r²SCAN_gap_without_the_coupling_eV": 6.46, "r²SCAN_gap_with_the_coupling_eV": 6.46, "valence_top_at": "zone-boundary point k = (0.5, 0, 0)", "conduction_bottom_at": "near k = (0.08, 0, 0.42)", "valence_spin_splitting_meV": 0, "valence_spin_splitting_coefficient_α_eV_Å": 0, "conduction_spin_splitting_meV": 0, "conduction_spin_splitting_coefficient_α_eV_Å": 0}, "ground_state": {"method": "r²SCAN+rVV10", "program": "dft", "energy_above_hull_meV_per_atom": 176, "magnetic_order": "none"}, "notes_on_the_results": {"notes": ["Without the coupling, neither edge is a threefold level that lies clear of the other bands, so no split-off energy is given.", "The remaining notes are on the crystal's structure and ground state.", "Its volume ends 9% smaller than in the measured structure from which it began. The calculation leaves out thermal and zero-point expansion."]}, "run_times": {"this_property": ["r²SCAN single point (40 atoms, 24 k-points): 5 s on 4 vCPUs (AMD EPYC).", "r²SCAN single point (40 atoms, 120 k-points): 12 s on 16 vCPUs (Intel Xeon).", "r²SCAN single point with band energies, 3 runs (40 atoms, 24 k-points): from 4 s (bands at 21 k-points) to 7 s (bands at 88 k-points) on 16 vCPUs, summing to 15 s.", "r²SCAN+SOC single point with band energies (40 atoms, 24 k-points, with a search for the band edges over many further k-points): 9 s on 16 vCPUs (AMD EPYC).", "Together these used 9.9 vCPU-minutes."]}}